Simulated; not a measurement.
{"formula": "NaSnN", "space_group": "P6_3mc", "property": "refractive index and optical absorption", "method": {"name": "r²SCAN+rVV10 by independent particles, moved to HSE06's gap, without excitons, local fields, phonons or spin–orbit coupling", "program": "dft", "known_error": "In our tests on 54 crystals with direct gaps over 1.2 eV, it missed the refractive index measured below the gap by 3% on average, while Abbe numbers were about a quarter too high, and absorption near the edge was often only half the measured."}, "notes": ["Local fields would lower the index and the absorption most for light polarised perpendicular to its layers. In our tests on four layered semiconductors, that index less the one within the layers was 0.2 to 0.6 too high, so a large birefringence may be half the real one, and a small one many times too small or of the wrong sign.", "The onsets share the error of HSE06's gap. In our tests on 150 semiconductors to which it gave 1 to 4 eV, HSE06 missed the measured gap by 0.3 eV on average, and was up to about 1 eV too narrow in ionic ones.", "The remaining notes are on the crystal's structure and ground state.", "One of its competing phases is an azide, and r²SCAN makes azides too stable beside N₂. So an azide can seem stable though the real one would release energy by giving off N₂.", "The gap in r²SCAN+rVV10 is typically 20 to 30% too narrow, by our tests."], "values": {"refractive_index_at_long_wavelengths": 2.67, "electronic_permittivity": 7.1, "refractive_index_at_589_nm": 3.04, "refractive_index_at_589_nm_by_polarisation": {"across c": 3.17, "along c": 2.76}, "birefringence_at_long_wavelengths": 0.347, "birefringence_at_589_nm": 0.403, "abbe_number": null, "onset_of_direct_absorption_at_1_per_μm_eV": 2.29, "onset_above_band_gap_eV": 0.5, "onset_of_direct_absorption_at_10_per_μm_eV": 2.83, "direct_absorption_at_589_nm_per_μm": 0, "efficiency_of_an_ideal_solar_cell_0.5_μm_thick_by_direct_absorption_percent": 11.8}, "structure": {"cell": {"a": 3.32, "c": 10.806}, "sites": [["Na", "2b", "1/3", "2/3", 0], ["Sn", "2a", 0, 0, 0.2443], ["N", "2b", "1/3", "2/3", 0.6456]], "relaxed_in": "r²SCAN+rVV10", "starting_structure": "a measured one from the Crystallography Open Database"}, "ground_state": {"method": "r²SCAN+rVV10", "program": "dft", "energy_above_hull_meV_per_atom": 0, "magnetic_order": "none"}, "notes_on_the_results": {"notes": ["Every transition is moved up by 0.45 eV, which makes the least direct gap 2.24 eV, as in HSE06. The band gap in HSE06 is 1.79 eV, and without phonons nothing is absorbed between the two.", "The transition across r²SCAN+rVV10's least direct gap, at Γ, is allowed: its Kane energy 2|p|²/m is 2.65 eV, as a mean over polarisations (0.00 across c and 7.9 along c).", "Some polarisation reaches 1 per μm at 2.24 eV, and at 2.72 eV all of them do, a spread of 0.48 eV. By axis, it is first reached at 2.72 eV across c and 2.24 eV along c.", "Up to 9 eV, the mean ε₂, smoothed, has peaks of 15 at 3.5 eV, 8.7 at 5.6 eV and 6.0 at 7.4 eV.", "The mean index rises by 0.4099 from 656 to 486 nm, for an Abbe number of 5.0, which doesn't count, since the crystal absorbs at or near those wavelengths.", "Sunlight (AM1.5G) offers 20.0 mA/cm² above the band gap of 1.79 eV, of which a film 500 nm thick on a mirror, with no reflection at its front, absorbs 8.7 by direct transitions. With only the radiative loss of a perfect absorber with that gap, a film's efficiency would be 11.8%. With so indirect a gap a real film also absorbs with a phonon's help, as silicon does, and could be far more efficient."]}, "run_times": {"this_property": ["HSE06 single point with band energies (6 atoms, 147 k-points, bands at 4 k-points): 14 s on 16 vCPUs (AMD EPYC).", "r²SCAN+rVV10 single point with independent-particle optics, 2 runs (6 atoms, 243 k-points): 17 s (1 k-point for the optics, 10 empty bands) and 69 s (22 empty bands) on 4 vCPUs (AMD EPYC).", "Together these used 9.5 vCPU-minutes."]}}